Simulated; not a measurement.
{"formula": "CdSnBi2", "space_group": "I-42d", "property": "Bader charges", "method": {"name": "r²SCAN+rVV10, with Bader's analysis of the density", "program": "our DFT code", "known_error": "In our tests on over 100 crystals, our DFT code's and VASP's mean charges of an element differed by 0.01 e in the median, and by about 0.3 e at most, in perchlorates, where our DFT code's match a calculation with all the electrons."}, "notes": ["A Bader charge is not an oxidation state: in a salt it's usually smaller, and in an alloy it also counts how the atoms share the space.", "Our own script averages the atoms' charges, and gives any maximum of the density on a bond between two like atoms of a non-metal or metalloid to those atoms.", "Electrons between the atoms, as in an electride, count as an atom's unless the density has a maximum there.", "The values leave out spin–orbit coupling."], "caution": "The crystal's structure or ground state is in some doubt; see the notes after the results.", "values": {"mean_charges_e": {"Cd": 0.26, "Sn": 0.26, "Bi": -0.26}, "mean_basin_volumes_Å3": {"Cd": 28.9, "Sn": 34.2, "Bi": 43.5}}, "structure": {"cell": {"a": 6.724, "c": 13.279}, "sites": [["Cd", "4a", 0, 0, 0], ["Sn", "4b", 0, 0, 0.5], ["Bi", "8d", 0.2459, 0.25, 0.125]], "relaxed_in": "r²SCAN+rVV10", "starting_structure": "a calculated one from the Alexandria database"}, "ground_state": {"method": "r²SCAN+rVV10", "program": "our DFT code", "energy_above_hull_meV_per_atom": 82, "magnetic_order": "none"}, "notes_on_the_results": {"notes": ["The remaining notes are on the crystal's structure and ground state.", "The ground state's bands, in r²SCAN+rVV10, touch or overlap only slightly, and that functional can close a real gap.", "Spin–orbit coupling takes the ground state's density of states at the Fermi level from 0.04 to 0.12 per eV per atom."]}, "run_times": {"this_property": ["Our DFT code, r²SCAN+rVV10 single point with Bader charges (8 atoms, 288 k-points): 45 s on 4 vCPUs (AMD EPYC)."]}}